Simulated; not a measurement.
{"formula": "Ca2Ag4F9", "space_group": "C2/c", "property": "orbital make-up of the electronic states", "method": {"name": "r²SCAN, with Löwdin's projections of the states", "program": "our DFT code", "known_error": "In our tests on 61 crystals, our DFT code and VASP agreed within 0.05 eV on a centre and 1 point on a share nine times in ten, but another choice of orbitals often changes a share by 10 to 60% of itself, and typically moves a centre by 0.1 eV, or by 0.3 for an early metal's d and 0.7 for a metal's p."}, "notes": ["Our DFT code projects the states on free atoms' orbitals, made orthogonal by Löwdin's method, and our own script averages over energy, so counts and shares are approximate.", "A shell's centre is the mean energy of the middle 80% of its filled states, over all its element's atoms, and its marks are the means around their 10% and 90% points. Its count includes its share of the bonds, so a formally empty shell has one too.", "What a shell has below the lowest energy that is counted, as in the 2s bands of N, O and F, is left out, so its count can be short.", "Energies are from the Fermi level, and states are counted down to −12 eV. A shell may have gaps between its marks, so its centre is a mean and needn't be a level. Weight in a distant band can pull a mark far out, and the centre too.", "Densities of states are of both spins, and are converged to about 5%, except beside narrow peaks and in dips. Those at the Fermi level are averaged over about 0.1 eV, so beside a steep edge they take in its tail.", "The rest of the states lies in shells that aren't named, such as most elements' outer s, or in no orbital, as between the atoms. Most metals' empty p shells aren't projected on, so their neighbours' counts and shares take in part of that weight.", "The empty d shell of Ca is projected on for the shares, and not for the counts.", "The d shell of Ca is wide enough to take in part of the neighbours' states, so its weight at the Fermi level can be too high.", "The remaining notes are on the crystal's structure and ground state.", "Without a U, r²SCAN can turn an insulating oxide or halide with moments into a metal.", "r²SCAN can give a metal moments that are too large, or that the real one lacks, and can choose the wrong order."], "caution": "The crystal's structure or ground state is in some doubt; see the notes after the results.", "values": {"filled_shells": {"Ag 4d": {"electrons_per_atom": 9.8, "centre_eV": -1.69, "lower_mark_eV": -4.1, "upper_mark_eV": -0.7}, "F 2p": {"electrons_per_atom": 5.7, "centre_eV": -3.85, "lower_mark_eV": -4.9, "upper_mark_eV": -1.9}}, "states_at_the_fermi_level_per_eV_per_atom": 0.37, "mean_states_per_eV_per_atom_in_ranges_from_the_fermi_level": {"−1.5 to 0 eV": 1.07, "−0.3 to 0 eV": 0.28, "0 to 0.3 eV": 0.22, "0 to 1.5 eV": 0.044}, "shares_at_the_fermi_level_percent": {"Ag 4d": 67, "F 2p": 30, "the rest": 2}, "states_at_the_fermi_level_per_eV_per_atom_of_its_element": {"Ag 4d": 0.92, "Ca 3d": 0.013, "F 2p": 0.19}}, "structure": {"cell": {"a": 10.32, "b": 6.229, "c": 13.716, "beta": 92.12}, "sites": [["Ag", "8f", 0.1563, -0.0102, 0.2253], ["Ag", "8f", 0.1618, -0.0031, 0.4881], ["Ca", "8f", 0.0227, 0.5276, 0.8716], ["F", "4e", 0, 0.7284, 0.25], ["F", "8f", 0.0123, 0.1004, 0.3788], ["F", "8f", 0.1412, 0.3728, 0.241], ["F", "8f", 0.1072, 0.3545, 0.5266], ["F", "8f", 0.2024, 0.3225, 0.9078]], "relaxed_in": "r²SCAN", "starting_structure": "a calculated one from the Alexandria database"}, "ground_state": {"method": "r²SCAN", "program": "our DFT code", "energy_above_hull_meV_per_atom": 66, "magnetic_order": "ferromagnetic", "kind_of_order_is_decided_in_this_method": false}, "notes_on_the_results": {"notes": ["Within 1.5 eV of the Fermi level the density of states, per eV and atom and averaged over about 0.1 eV, is highest (2.03) at −1.30 eV. It stays above half of that from −2.03 to −0.83 eV, which reaches beyond those 1.5 eV. Within 1.5 eV of the Fermi level it is lowest (0.000) at +1.15 eV.", "The remaining notes are on the crystal's structure and ground state.", "The crystal's relaxation moved far from the starting structure.", "The magnetic order is undecided, since the lowest states are too close to rank with confidence.", "The ground state's Fermi level lies about 0.2 eV below a gap of about 1.9 eV, with 2 holes between them for every 30 atoms."]}, "run_times": {"this_property": ["Our DFT code, r²SCAN single point with density of states, 2 runs (30 atoms, 147 k-points, 845-point k-mesh for the density of states, spin-polarised): 7.9 to 8.7 min each on 16 vCPUs (AMD EPYC).", "Of these, the runs added for the analysis of the shells (methods run: r²SCAN) used 2.3 vCPU-hours.", "Of these, the runs added for the analysis of the Fermi level (methods run: r²SCAN) used 2.1 vCPU-hours.", "A calculation may also rest on runs that weren't added for it."]}}